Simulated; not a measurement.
{"formula": "BaPb2Te3", "space_group": "Immm", "property": "refractive index and optical absorption", "method": {"name": "r²SCAN with spin–orbit coupling, by independent particles, with the shift that would give HSE06's gap without the coupling, and without excitons, local fields or phonons", "program": "dft", "known_error": "In our tests it missed 15 measured gaps of compounds of Tl, Pb or Bi by 0.4 eV on average, mostly too low, and eight refractive indices were 4% too high."}, "notes": ["Each transition is smeared by 0.1 eV, which limits how well an onset is placed.", "The remaining notes are on the crystal's structure and ground state.", "Without spin–orbit coupling, the gap in r²SCAN+rVV10 of a compound of Pb, Bi or Po can be far wider than the real one, as it is in PbTe and Bi₂Te₃.", "With spin–orbit coupling a gap in r²SCAN+rVV10 is usually too narrow, so it needn't be nearer the real one than the gap without."], "structure": {"cell": {"a": 4.703, "b": 6.689, "c": 14.204}, "sites": [["Ba", "2a", 0, 0, 0], ["Pb", "4i", 0, 0, 0.3346], ["Te", "2d", 0.5, 0, 0.5], ["Te", "4j", 0.5, 0, 0.1782]], "relaxed_in": "r²SCAN+rVV10", "starting_structure": "a calculated one from the Alexandria database"}, "values": {"refractive_index_at_long_wavelengths": 3.82, "electronic_permittivity": 14.6, "refractive_index_at_589_nm": 4.76, "refractive_index_at_589_nm_by_polarisation": {"along a": 4.64, "along b": 4.81, "along c": 4.97}, "birefringence_at_long_wavelengths": 0.379, "birefringence_at_589_nm": 0.33, "abbe_number": null, "onset_of_direct_absorption_at_1_per_μm_eV": 1.13, "onset_above_band_gap_eV": 0.16, "onset_of_direct_absorption_at_10_per_μm_eV": 1.56, "direct_absorption_at_589_nm_per_μm": 51, "efficiency_of_an_ideal_solar_cell_0.5_μm_thick_by_direct_absorption_percent": 26.5}, "ground_state": {"method": "r²SCAN+rVV10", "program": "dft", "energy_above_hull_meV_per_atom": 30, "magnetic_order": "none"}, "notes_on_the_results": {"notes": ["Every transition is moved up by 0.20 eV, which without the coupling would make the least direct gap 1.93 eV, as in HSE06. The coupling narrows r²SCAN's least direct gap by 0.87 eV, to 0.87 eV, which the shift makes 1.07 eV. It narrows r²SCAN's band gap by 0.84 eV, and the same change turns the 1.81 eV in HSE06 into 0.97 eV.", "Some polarisation reaches 1 per μm at 1.09 eV, and at 1.29 eV all of them do, a spread of 0.20 eV. By axis, it is first reached at 1.09 eV along a, 1.12 eV along b and 1.29 eV along c.", "Up to 8 eV, the mean ε₂, smoothed by 0.1 eV, has a peak of 24 at 2.2 eV.", "Light of 589 nm lies above the direct gap, so the index there is the real part of a complex one, which we haven't tested and which can change fast with the wavelength. The mean index doesn't rise from 656 nm to 486, where it is 5.09 and 2.96, so it has no Abbe number.", "Sunlight (AM1.5G) offers 49.8 mA/cm² above the band gap of 0.97 eV, of which a film 500 nm thick on a mirror, with no reflection at its front, absorbs 42.4 by direct transitions. With only the radiative loss of a perfect absorber with that gap, a film's efficiency would be 26.5%.", "Without the coupling, by the same functional and shift, absorption would reach 1 per μm at 1.93 eV, which is 0.12 eV above its band gap of 1.81 eV; the spread between polarisations would be 0.18 eV; at 589 nm the absorption would be 13 per μm and the index 5.17; a film's efficiency would be 22.1%."]}, "run_times": {"this_property": ["r²SCAN single point, 2 runs (6 atoms): 10 s (48 k-points) and 18 s (200 k-points) on 4 vCPUs (Intel Xeon).", "r²SCAN single point with band energies, 3 runs (6 atoms, 48 k-points): from 19 s (bands at 41 k-points) to 23 s (bands at 63 k-points) on 4 vCPUs (Intel Xeon), summing to 63 s.", "HSE06 single point with band energies (6 atoms, 48 k-points, bands at 6 k-points): 23 s on 16 vCPUs (Intel Xeon).", "r²SCAN+SOC single point with band energies (6 atoms, 48 k-points, with a search for the band edges over many further k-points): 17 s on 16 vCPUs (Intel Xeon).", "r²SCAN+SOC single point with independent-particle optics (6 atoms, 135 k-points, 3,645-point k-mesh for the optics, 174 bands): 7.5 min on 16 vCPUs (Intel Xeon).", "r²SCAN single point with independent-particle optics (6 atoms, 135 k-points, 3,645-point k-mesh for the optics, 87 bands): 67 s on 16 vCPUs (Intel Xeon).", "r²SCAN single point with independent-particle optics (6 atoms, 72 k-points, 87 bands, k·p interpolation between the k-points): 60 s on 4 vCPUs (Intel Xeon).", "Together these used 2.7 vCPU-hours."]}}